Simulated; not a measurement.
{"formula": "C12H10HgSe2", "space_group": "P2_1/c", "property": "electric field gradients and quadrupole couplings", "method": {"name": "r²SCAN+rVV10", "program": "dft", "known_error": "These runs use's own PAW data, which differ from the ground state's."}, "notes": ["The gradients are for atoms at rest. Vzz is the tensor's principal value of largest size. A coupling is the size of eQVzz/h, for the isotope's tabulated quadrupole moment Q (Stone, IAEA, INDC(NDS)-0833, 2021). A site's number counts its element's sites in the structure's order.", "Spin–orbit coupling is left out, which can move the gradients at and beside Hg. In our tests it moved some heavy elements' by next to nothing, and Bi's in Bi₂Se₃ by over half.", "We haven't compared a gradient at Hg with measurement, so the known error doesn't cover it.", "Our tests had no ²H. Where water or a CH₃, NH₃ or NH₄ group turns, a measured coupling is an average, and can be far smaller.", "The remaining notes are on the crystal's structure and ground state.", "In a crystal of molecules, the gap in r²SCAN+rVV10 was typically 35 to 45% narrower than by G₀W₀ in our tests."], "values": {"sites": {"Hg": {"Vzz_1e21_V_per_m2": -57.8, "asymmetry": 0.34, "Vzz_axis": "towards a neighbouring Se", "isotope": "201Hg", "quadrupole_coupling_size_MHz": 541, "highest_NQR_line_MHz": 276}, "C1": {"Vzz_1e21_V_per_m2": -2.93, "asymmetry": 0.29}, "C2": {"Vzz_1e21_V_per_m2": 3.06, "asymmetry": 0.12}, "C3": {"Vzz_1e21_V_per_m2": 3.09, "asymmetry": 0.12}, "C4": {"Vzz_1e21_V_per_m2": 3.3, "asymmetry": 0.08}, "C5": {"Vzz_1e21_V_per_m2": 3.13, "asymmetry": 0.17}, "C6": {"Vzz_1e21_V_per_m2": 3.03, "asymmetry": 0.19}, "H1": {"Vzz_1e21_V_per_m2": 2.76, "asymmetry": 0.06, "isotope": "2H", "quadrupole_coupling_size_MHz": 0.191, "highest_NQR_line_MHz": 0.146}, "H2": {"Vzz_1e21_V_per_m2": 2.73, "asymmetry": 0.06, "isotope": "2H", "quadrupole_coupling_size_MHz": 0.189, "highest_NQR_line_MHz": 0.144}, "H3": {"Vzz_1e21_V_per_m2": 2.75, "asymmetry": 0.06, "isotope": "2H", "quadrupole_coupling_size_MHz": 0.19, "highest_NQR_line_MHz": 0.145}, "H4": {"Vzz_1e21_V_per_m2": 2.78, "asymmetry": 0.06, "isotope": "2H", "quadrupole_coupling_size_MHz": 0.192, "highest_NQR_line_MHz": 0.147}, "H5": {"Vzz_1e21_V_per_m2": 2.79, "asymmetry": 0.07, "isotope": "2H", "quadrupole_coupling_size_MHz": 0.193, "highest_NQR_line_MHz": 0.148}, "Se": {"Vzz_1e21_V_per_m2": -44.8, "asymmetry": 0.59}}}, "structure": {"cell": {"a": 14.666, "b": 5.512, "c": 7.261, "beta": 103.18}, "sites": [["Hg", "2a", 0, 0, 0], ["C", "4e", 0.2215, 0.0106, 0.3061], ["C", "4e", 0.2544, 0.6906, 0.7249], ["C", "4e", 0.2823, 0.1997, 0.3786], ["C", "4e", 0.3476, 0.7012, 0.7135], ["C", "4e", 0.376, 0.1851, 0.3699], ["C", "4e", 0.4088, 0.5143, 0.7873], ["H", "4e", 0.2074, 0.6611, 0.1716], ["H", "4e", 0.2572, 0.1442, 0.9431], ["H", "4e", 0.3717, 0.6429, 0.1469], ["H", "4e", 0.4231, 0.1687, 0.9292], ["H", "4e", 0.4819, 0.5247, 0.7812], ["Se", "4e", 0.0945, 0.0199, 0.3356]], "relaxed_in": "r²SCAN+rVV10", "starting_structure": "a measured one from the Crystallography Open Database"}, "ground_state": {"method": "r²SCAN+rVV10", "program": "dft", "energy_above_hull_meV_per_atom": 177, "magnetic_order": "none"}, "run_times": {"this_property": ["r²SCAN+rVV10 single point with electric field gradients (50 atoms, 64 k-points): 28 s on 4 vCPUs (Intel Xeon)."]}}